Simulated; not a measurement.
{"material": "amorphous SiO₂/largely crystalline HfO₂ with an oxide layer of 75% Ba and 25% Ta", "family": "dipole layers between amorphous silica and largely crystalline hafnia", "design": {"dopant": "Ta", "codopant": "Ba", "share": 75}, "added_cations_1e14_per_cm2": {"Ba": 5.44, "Ta": 1.81}, "method": "Learned potentials made this structure. NEP89 quenched the two films, and PET-MAD relaxed them, and then, with every mass set to 25 u, melted the middle of the stack at 5000 K, held it at 3200 K for 4.5 ps, cooled it to 1400 K in 9 ps and then to 100 K, and relaxed it. r²SCAN at 500 eV (PAW, Γ point, dipole correction) then relaxed it for up to 12 steps, towards 0.12 eV/Å. Atoms tagged 0 stayed where the potentials put them, and those tagged 2 moved as one body. The undoped stacks' and crystalline oxides' values were calculated beforehand in the DFT code, with the same PAW files. A threshold shift is the vacuum step of a blank, which is the same stack with a layer of HfO₂, less this stack's.", "check_against_measurements": "This method missed its check: for six elements, differences between mean shifts were 0.32 V off, where 0.25 was allowed and predicting no change gives 0.44. That supports a large change's direction, and not its size. The other quantities are unchecked. No measured shift was compared for Ba.", "limits": "There is no silicon channel, gate metal or fixed charge, and the layer was put at the interface by hand. The potentials have no explicit long-range electrostatics. PET-MAD's energies favour large dipoles more than r²SCAN's do, so it probably exaggerates differences between layers. The slab's free faces can set its gap. The melt's height is fixed by an assumed volume for each oxide, which the added thickness mostly repeats.", "note": "This is one small glass. Its step scatters from glass to glass by 0.6 to 1.2 V, depending on the layer, so only the mean of many is a prediction. A state's shares are as the DFT code divides it among the atoms, and another division would give other shares.", "zero_of_the_shifts": "The blank only adds HfO₂ to HfO₂, which should shift nothing, yet its vacuum step lies 0.26 ± 0.05 V from that of the stack with no layer, for an unknown cause. So the zero of these shifts is unsure by about that much, and those from the blank were mostly more negative than the measured ones.", "threshold_shift_of_all_cells_V": {"mean": -1.09, "standard_error": 0.079, "cells": 127, "mean_from_the_stack_with_no_layer": -0.825}, "r2SCAN": {"vacuum_step_hafnia_less_silica_eV": -0.384, "slab_gap_eV": 4.037, "highest_filled_state_shares": {"O": 0.93, "Si": 0.0, "Hf": 0.04, "Ta": 0.0, "Ba": 0.03}, "lowest_empty_state_shares": {"O": 0.45, "Si": 0.03, "Hf": 0.08, "Ta": 0.36, "Ba": 0.08}, "threshold_shift_V": -1.438, "largest_force_left_eV_per_angstrom": 0.091, "dopants": {"Ba": {"effective_coordination_number": 5.25, "oxygen_bond_angstrom": 2.676, "share_of_its_oxygens_on_Si": 0.43, "share_of_its_oxygens_on_Hf": 0.48}, "Ta": {"effective_coordination_number": 4.26, "oxygen_bond_angstrom": 1.894, "share_of_its_oxygens_on_Si": 0.56, "share_of_its_oxygens_on_Hf": 0.11}}, "Si_O_Si_bridges": 43, "oxygens_on_one_Si": 10, "O_O_bonds": 0}, "structure_from_the_learned_potentials": {"cell_angstrom": [10.5, 10.5, 30.0], "elements": "O O Si O O O O O O Si Si Si Si O O Si O Si O O O Si Si O O Si O O Si O O O O Si O Si Si O O Si O O O O O O O O Si O O O Si O O O O Si Si Si Si O Si Si O O O O O Si O O Hf O O Hf O Hf Hf O O O Hf Hf O O Hf O Hf O Hf O O O Hf O Hf O O O O O Hf O O O O O O O O O O O O O O O O Hf O O Hf Hf O O O Hf O O Hf Hf O O O Hf O O Hf Hf O Hf Hf Hf Ta O O O O O O Ba Ba Ba O O Ba Ta O O Ba O Ba", "tags": "1100100101001000111011101110101010011110011010010110010101100001001110102121212121212111222222121111122122221112111121111112112222112222122121221111111111111111111", "positions_angstrom": [[10.221, 10.332, 12.193], [4.319, 8.479, 10.059], [0.344, 5.976, 6.372], [9.718, 9.804, 5.56], [5.548, 5.114, 10.72], [4.152, 6.838, 8.058], [7.251, 0.693, 5.444], [9.286, 5.036, 12.768], [0.529, 8.757, 7.679], [6.944, 1.318, 10.955], [0.458, 9.596, 9.051], [3.5, 6.407, 6.631], [5.82, 5.633, 12.233], [6.832, 5.11, 6.922], [0.654, 3.058, 8.103], [5.507, 4.121, 6.79], [6.952, 0.101, 9.874], [9.295, 9.109, 11.584], [7.517, 5.123, 9.256], [6.113, 8.684, 8.064], [10.302, 2.193, 13.404], [6.197, 4.124, 9.596], [8.702, 6.477, 12.978], [4.323, 5.068, 6.175], [1.702, 9.112, 9.983], [3.097, 9.288, 10.751], [2.654, 1.91, 12.666], [5.189, 3.599, 8.298], [0.857, 2.081, 9.361], [5.562, 2.706, 5.918], [5.799, 4.327, 13.228], [8.28, 10.356, 7.648], [2.985, 8.703, 12.248], [6.818, 10.139, 8.331], [4.544, 0.043, 5.528], [9.877, 1.446, 12.075], [3.22, 1.824, 11.133], [9.601, 7.624, 12.167], [9.637, 9.203, 9.972], [5.759, 1.071, 6.081], [3.595, 9.379, 7.679], [3.38, 7.837, 14.612], [6.738, 2.724, 10.206], [9.48, 6.137, 7.301], [2.325, 2.426, 9.924], [8.721, 3.647, 7.652], [3.735, 7.748, 5.669], [4.438, 2.841, 11.347], [0.486, 8.895, 6.045], [10.483, 2.199, 10.726], [8.826, 6.876, 14.614], [1.92, 6.02, 6.849], [4.563, 8.34, 8.483], [8.298, 1.54, 11.806], [1.916, 9.595, 5.6], [7.135, 6.534, 12.504], [0.292, 7.362, 5.475], [4.126, 8.027, 13.189], [6.669, 10.019, 13.101], [8.717, 0.44, 6.176], [3.476, 9.358, 6.05], [0.119, 4.393, 5.893], [10.071, 3.192, 6.887], [9.926, 6.0, 15.527], [9.642, 1.796, 6.175], [0.574, 0.648, 8.675], [4.541, 6.58, 12.61], [3.562, 0.318, 10.72], [6.012, 0.775, 12.207], [8.234, 5.179, 7.789], [7.758, 9.332, 12.083], [5.866, 0.78, 7.678], [6.629, 5.88, 23.029], [4.937, 5.614, 18.873], [4.88, 6.994, 22.738], [6.62, 6.963, 19.281], [6.628, 4.507, 24.501], [4.87, 4.245, 20.42], [1.381, 3.217, 24.129], [6.657, 0.369, 20.867], [3.131, 4.508, 24.5], [8.305, 0.235, 18.802], [8.38, 8.467, 24.125], [3.067, 1.656, 19.152], [1.382, 9.722, 22.542], [1.432, 0.274, 18.867], [8.261, 4.352, 20.421], [10.106, 0.33, 20.799], [3.129, 5.88, 23.026], [3.129, 9.757, 24.501], [10.13, 0.634, 23.025], [10.13, 4.51, 24.502], [3.13, 2.067, 24.556], [6.63, 7.316, 24.554], [1.364, 9.468, 20.383], [1.381, 4.471, 22.545], [10.164, 6.838, 19.043], [10.121, 5.369, 20.796], [3.103, 1.852, 17.161], [8.697, 2.77, 19.309], [8.284, 5.643, 18.898], [8.378, 4.472, 22.546], [8.38, 3.216, 24.129], [10.075, 8.23, 20.559], [10.13, 2.068, 24.553], [3.129, 7.316, 24.552], [4.88, 1.745, 22.738], [10.13, 7.319, 24.553], [9.991, 1.252, 16.829], [8.304, 8.099, 18.695], [3.16, 8.374, 20.594], [8.378, 9.721, 22.541], [1.359, 8.08, 18.84], [4.966, 8.147, 18.772], [6.653, 1.898, 17.155], [3.127, 0.362, 20.88], [8.379, 6.996, 22.737], [3.163, 5.673, 20.848], [6.61, 5.68, 20.899], [6.672, 1.711, 19.111], [6.646, 8.345, 20.71], [6.605, 3.172, 20.631], [10.126, 1.402, 18.774], [6.629, 0.631, 23.028], [0.889, 6.25, 14.698], [4.848, 2.892, 18.924], [10.129, 9.76, 24.495], [1.381, 8.467, 24.125], [4.879, 9.718, 22.544], [1.381, 1.748, 22.738], [8.384, 9.492, 20.386], [1.502, 4.337, 20.435], [4.881, 4.469, 22.543], [6.631, 2.066, 24.554], [6.63, 9.758, 24.5], [4.88, 8.464, 24.127], [4.891, 0.391, 18.925], [8.38, 1.747, 22.737], [3.129, 0.631, 23.029], [3.146, 6.955, 19.132], [1.379, 6.996, 22.736], [4.891, 9.536, 20.407], [10.129, 5.882, 23.029], [4.881, 3.216, 24.127], [4.339, 3.012, 13.349], [4.961, 1.969, 14.69], [7.288, 10.396, 14.525], [3.139, 3.141, 20.657], [1.426, 5.609, 18.927], [2.988, 6.769, 17.056], [1.063, 2.791, 19.265], [4.42, 3.987, 16.694], [9.015, 9.384, 16.371], [5.085, 0.025, 16.364], [3.153, 4.071, 14.24], [1.25, 9.206, 15.859], [8.118, 2.644, 15.066], [1.89, 7.507, 15.769], [10.353, 6.954, 16.831], [5.39, 9.014, 13.391], [1.499, 1.297, 15.254], [9.589, 4.509, 15.812], [1.079, 4.439, 12.575]]}, "structure_after_r2SCAN": {"cell_angstrom": [10.5, 10.5, 30.0], "elements": "O O Si O O O O O O Si Si Si Si O O Si O Si O O O Si Si O O Si O O Si O O O O Si O Si Si O O Si O O O O O O O O Si O O O Si O O O O Si Si Si Si O Si Si O O O O O Si O O Hf O O Hf O Hf Hf O O O Hf Hf O O Hf O Hf O Hf O O O Hf O Hf O O O O O Hf O O O O O O O O O O O O O O O O Hf O O Hf Hf O O O Hf O O Hf Hf O O O Hf O O Hf Hf O Hf Hf Hf Ta O O O O O O Ba Ba Ba O O Ba Ta O O Ba O Ba", "tags": "1100100101001000111011101110101010011110011010010110010101100001001110102121212121212111222222121111122122221112111121111112112222112222122121221111111111111111111", "positions_angstrom": [[10.257, 10.332, 12.134], [4.314, 8.465, 10.052], [0.344, 5.976, 6.372], [9.718, 9.804, 5.56], [5.532, 5.174, 10.662], [4.152, 6.838, 8.058], [7.251, 0.693, 5.444], [9.26, 5.038, 12.669], [0.529, 8.757, 7.679], [6.989, 1.351, 10.919], [0.458, 9.596, 9.051], [3.5, 6.407, 6.631], [5.808, 5.71, 12.171], [6.832, 5.11, 6.922], [0.654, 3.058, 8.103], [5.507, 4.121, 6.79], [6.964, 0.117, 9.86], [9.308, 9.117, 11.547], [7.526, 5.144, 9.25], [6.113, 8.684, 8.064], [10.355, 2.2, 13.36], [6.196, 4.142, 9.589], [8.701, 6.486, 12.899], [4.323, 5.068, 6.175], [1.71, 9.136, 9.978], [3.123, 9.343, 10.71], [2.73, 1.905, 12.541], [5.189, 3.599, 8.298], [0.902, 2.077, 9.339], [5.562, 2.706, 5.918], [5.773, 4.411, 13.164], [8.28, 10.356, 7.648], [3.019, 8.842, 12.23], [6.818, 10.139, 8.331], [4.544, 0.043, 5.528], [9.929, 1.447, 12.04], [3.307, 1.853, 11.012], [9.618, 7.628, 12.103], [9.627, 9.198, 9.932], [5.759, 1.071, 6.081], [3.595, 9.379, 7.679], [3.382, 7.902, 14.556], [6.812, 2.758, 10.164], [9.48, 6.137, 7.301], [2.39, 2.435, 9.813], [8.721, 3.647, 7.652], [3.735, 7.748, 5.669], [4.512, 2.877, 11.228], [0.486, 8.895, 6.045], [10.57, 2.211, 10.719], [8.826, 6.883, 14.527], [1.92, 6.02, 6.849], [4.563, 8.34, 8.483], [8.359, 1.558, 11.744], [1.916, 9.595, 5.6], [7.138, 6.588, 12.423], [0.292, 7.362, 5.475], [4.136, 8.108, 13.156], [6.7, 10.059, 13.061], [8.717, 0.44, 6.176], [3.476, 9.358, 6.05], [0.119, 4.393, 5.893], [10.071, 3.192, 6.887], [9.977, 6.035, 15.403], [9.642, 1.796, 6.175], [0.574, 0.648, 8.675], [4.544, 6.679, 12.53], [3.638, 0.35, 10.571], [6.057, 0.823, 12.173], [8.234, 5.179, 7.789], [7.781, 9.359, 12.049], [5.866, 0.78, 7.678], [6.676, 5.933, 22.872], [4.992, 5.676, 18.718], [4.927, 7.046, 22.581], [6.67, 7.024, 19.129], [6.675, 4.56, 24.344], [4.919, 4.314, 20.273], [1.428, 3.269, 23.972], [6.711, 0.424, 20.71], [3.178, 4.56, 24.343], [8.355, 0.288, 18.65], [8.427, 8.52, 23.968], [3.114, 1.726, 19.023], [1.43, 9.775, 22.385], [1.478, 0.332, 18.705], [8.306, 4.414, 20.268], [10.153, 0.391, 20.638], [3.176, 5.933, 22.869], [3.176, 9.81, 24.344], [10.177, 0.686, 22.868], [10.177, 4.563, 24.344], [3.177, 2.119, 24.398], [6.677, 7.369, 24.397], [1.416, 9.529, 20.223], [1.428, 4.524, 22.388], [10.212, 6.887, 18.927], [10.166, 5.434, 20.635], [3.193, 1.909, 17.031], [8.748, 2.824, 19.181], [8.32, 5.687, 18.731], [8.425, 4.524, 22.389], [8.427, 3.269, 23.971], [10.132, 8.287, 20.418], [10.177, 2.121, 24.396], [3.176, 7.369, 24.394], [4.927, 1.798, 22.581], [10.177, 7.372, 24.396], [10.023, 1.324, 16.69], [8.367, 8.152, 18.556], [3.208, 8.433, 20.426], [8.425, 9.774, 22.384], [1.402, 8.137, 18.672], [5.024, 8.215, 18.613], [6.686, 1.978, 17.03], [3.172, 0.418, 20.72], [8.426, 7.049, 22.58], [3.211, 5.731, 20.692], [6.658, 5.741, 20.739], [6.722, 1.775, 18.99], [6.695, 8.399, 20.558], [6.655, 3.236, 20.488], [10.172, 1.466, 18.638], [6.676, 0.684, 22.871], [0.919, 6.321, 14.561], [4.9, 2.948, 18.801], [10.176, 9.812, 24.337], [1.428, 8.519, 23.968], [4.926, 9.771, 22.387], [1.428, 1.801, 22.581], [8.434, 9.546, 20.241], [1.55, 4.395, 20.286], [4.928, 4.522, 22.386], [6.678, 2.119, 24.397], [6.678, 9.81, 24.343], [4.927, 8.517, 23.97], [4.943, 0.453, 18.787], [8.427, 1.8, 22.58], [3.176, 0.684, 22.872], [3.199, 7.005, 18.984], [1.426, 7.049, 22.579], [4.94, 9.587, 20.254], [10.176, 5.935, 22.872], [4.928, 3.268, 23.97], [4.359, 3.037, 13.252], [5.03, 2.027, 14.585], [7.335, 10.446, 14.47], [3.187, 3.206, 20.511], [1.477, 5.664, 18.779], [3.052, 6.806, 16.926], [1.109, 2.845, 19.13], [4.572, 4.027, 16.561], [9.049, 9.449, 16.282], [5.108, 0.068, 16.264], [3.143, 4.049, 14.15], [1.268, 9.276, 15.768], [8.173, 2.677, 14.986], [1.874, 7.565, 15.72], [10.406, 6.996, 16.7], [5.422, 9.069, 13.369], [1.56, 1.345, 15.202], [9.676, 4.541, 15.706], [1.072, 4.455, 12.527]]}, "run_times": ["melt and quench of 2 cells with the learned potential PET-MAD, 64 runs (163 atoms): 2,052 to 5,131 s each on 4 vCPUs (AMD EPYC, Intel Xeon).", "r²SCAN relaxation, 128 runs (163 atoms): 124 to 1,197 s each on 16 vCPUs (AMD EPYC, Intel Xeon).", "HSE06 single point, 4 runs (163 atoms): 412 to 1,347 s each on 16 vCPUs (AMD EPYC, Intel Xeon)."]}